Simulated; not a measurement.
{"formula": "In3SbTe2", "space_group": "P-3m1", "property": "band gap", "method": {"name": "HSE06, without phonons or spin–orbit coupling, but for the values that name the coupling", "program": "dft", "known_error": "In our tests HSE06 closed several narrow gaps, of up to 0.3 eV, and an optical one of 0.75 eV. A zero can also be false where the real crystal has a lower symmetry."}, "notes": ["The calculation keeps the crystal's symmetry, so it could miss a gap that needs orbitals or charges to order, or atoms to pair."], "caution": "The crystal's structure or ground state is in some doubt; see the notes after the results.", "values": {"band_gap_eV": 0.0, "band_gap_with_spin_orbit_eV": 0.0}, "structure": {"cell": {"a": 4.343, "c": 10.575}, "sites": [["In", "1a", 0, 0, 0], ["In", "2d", "1/3", "2/3", 0.3453], ["Sb", "1b", 0, 0, 0.5], ["Te", "2d", "1/3", "2/3", 0.8313]], "relaxed_in": "r²SCAN+rVV10", "starting_structure": "a calculated one from the Alexandria database"}, "ground_state": {"method": "r²SCAN+rVV10", "program": "dft", "energy_above_hull_meV_per_atom": 53, "band_gap_eV": 0.0, "band_gap_with_spin_orbit_eV": 0.0, "magnetic_order": "none"}, "notes_on_the_results": {"notes": ["When HSE06 is made self-consistent with spin–orbit coupling, there is still no gap.", "The remaining notes are on the crystal's structure and ground state.", "Another structure of this formula, one from the Materials Project in space group Immm, lies 9 meV per atom below the crystal."]}, "run_times": {"this_property": ["HSE06 single point with band energies (6 atoms, 108 k-points, bands at 8 k-points): 2.0 min on 16 vCPUs (AMD EPYC).", "r²SCAN+SOC single point with band energies (6 atoms, 243 k-points, with a search for the band edges over many further k-points): 12 s on 16 vCPUs (AMD EPYC).", "HSE06+SOC single point with band energies (6 atoms, 108 k-points, bands at 5 k-points): 6.2 min on 16 vCPUs (AMD EPYC).", "r²SCAN single point, 2 runs (6 atoms): 5 s (81 k-points) and 10 s (576 k-points) on 4 vCPUs (AMD EPYC).", "r²SCAN single point with band energies (6 atoms, 243 k-points, bands at 139 k-points): 18 s on 4 vCPUs (AMD EPYC).", "Together these used 2.3 vCPU-hours."]}}